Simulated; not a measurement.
{"material": "amorphous P₀.₇Y₀.₃O₂.₂ on GaN", "family": "amorphous insulators on GaN and silicon carbide", "design": {"channel": "GaN", "host": "P", "guest": "Y", "share": 0.3, "nitrogen": 0}, "what": "one cell of amorphous P₀.₇Y₀.₃O₂.₂", "formula": "Y10O75P24", "method": "Quenched from the melt with the learned potential PET-MAD, which also gave the vibrations, and relaxed with its cell in r²SCAN (our DFT code). The gap with vibrations is from one snapshot, so its difference from the gap at rest is noisy. A gap is at Γ. It passes over one filled level for every 20 anions, and up to as many empty ones that are spread over fewer than ten atoms. The optical permittivity is from r²SCAN in VASP.", "check_against_measurements": {"summary": "Barriers for holes were compared with 18 photoemission values from three groups, mostly of simple oxides on GaN. A change of insulator within one group's values was 0.63 eV off, against 1.03 eV for predicting no change, but among the metal oxides alone it was hardly better than predicting no change. Barriers for electrons failed the same check (1.6 eV off, no better than no change), and oxynitrides, the interface's own dipole and the other properties are unchecked.", "properties": {"barrier for holes": {"bar": "missed, with an error in a change of 0.63 eV, where 0.5 was allowed and predicting no change gives 1.03", "least_change_taken_as_resolved": "0.65 eV"}}, "failed": {"barrier for electrons": "an error in a change of 1.63 eV, against a bar of 0.50 and 1.60 for predicting no change"}}, "known_limit": "Against 12 measured cases on GaN and SiC, ten of this method's conduction edges were within about 0.8 eV, as often high as low. MgO's was about 3 eV too low, and that of an oxide of Al and Ti 1.5 eV too high. So a change in the barrier for electrons between insulators was no better than predicting none.", "caveats": ["By our own rule, a cell is partly crystallised if its cations' strongest Bragg peak is over half a perfect crystal's. Glassy ones have 0.15 to 0.4 of it, and some lie between.", "The hybrid's gaps of these glasses can miss those of real films by about 2 eV either way. Silica's is 9.9 eV against a measured 8.9 (Afanas'ev and Stesmans, 2000), and MgO's barriers on GaN are 2.3 eV for holes and 0.1 for electrons, against a measured 1.2 and 2.8 (Supardan and colleagues, 2019)."], "quench_ps": 14.1, "partly_crystallised": false, "density_g_cm3": 2.715, "optical_permittivity_zz": 2.328, "gap_ev": {"r2scan": 5.675, "hse06": 6.734, "dielectric_dependent_pbe0": 9.322, "dielectric_dependent_pbe0_with_vibrations": 9.167}, "cations": {"P": {"anions_around": 4.0, "median_bond_angstrom": 1.536}, "Y": {"anions_around": 6.7, "median_bond_angstrom": 2.284}}, "largest_force_left_ev_angstrom": 0.056, "structure_from_learned_potential": {"lattice_angstrom": [[12.042, 0.0, 0.0], [0.0, 12.042, 0.0], [0.0, 0.0, 12.042]], "sites_fractional": [["Y", 0.3678, 0.653, 0.0544], ["P", 0.1031, 0.0713, 0.0379], ["Y", 0.0185, 0.8768, 0.2507], ["O", 0.9012, 0.4067, 0.4746], ["P", 0.672, 0.8457, 0.7347], ["O", 0.8508, 0.7775, 0.2444], ["P", 0.4597, 0.3648, 0.6176], ["O", 0.9019, 0.6852, 0.5724], ["O", 0.2737, 0.8792, 0.7238], ["O", 0.3603, 0.1344, 0.6802], ["O", 0.9722, 0.3281, 0.1341], ["Y", 0.8048, 0.4037, 0.1101], ["O", 0.5705, 0.8617, 0.9997], ["O", 0.0878, 0.7945, 0.6679], ["O", 0.9477, 0.4124, 0.6739], ["O", 0.064, 0.9736, 0.1012], ["O", 0.0674, 0.5952, 0.4832], ["O", 0.5629, 0.5942, 0.3901], ["P", 0.7696, 0.0194, 0.224], ["Y", 0.9273, 0.7279, 0.7491], ["P", 0.7778, 0.4947, 0.8916], ["P", 0.3524, 0.7337, 0.4771], ["O", 0.8963, 0.583, 0.178], ["O", 0.7613, 0.1421, 0.167], ["O", 0.417, 0.9328, 0.2991], ["O", 0.2789, 0.5303, 0.1587], ["O", 0.8899, 0.0815, 0.791], ["P", 0.7889, 0.1953, 0.5627], ["P", 0.4887, 0.8555, 0.9044], ["O", 0.0079, 0.7824, 0.4111], ["O", 0.0999, 0.0634, 0.7726], ["O", 0.0074, 0.2502, 0.8015], ["O", 0.1098, 0.1737, 0.1221], ["O", 0.0842, 0.5317, 0.2316], ["O", 0.4967, 0.048, 0.5468], ["O", 0.8919, 0.9051, 0.6673], ["O", 0.5613, 0.1381, 0.7285], ["O", 0.0066, 0.1093, 0.9558], ["P", 0.5755, 0.4664, 0.4258], ["O", 0.7571, 0.2598, 0.4457], ["P", 0.3204, 0.8564, 0.2676], ["Y", 0.6527, 0.2753, 0.8106], ["O", 0.4226, 0.7484, 0.913], ["O", 0.8808, 0.6181, 0.381], ["O", 0.5189, 0.6247, 0.1812], ["O", 0.3225, 0.7486, 0.3494], ["Y", 0.555, 0.9354, 0.1616], ["P", 0.2016, 0.4693, 0.2345], ["O", 0.4566, 0.7952, 0.5025], ["O", 0.542, 0.3874, 0.3416], ["O", 0.9143, 0.883, 0.8694], ["O", 0.8435, 0.3824, 0.924], ["P", 0.0876, 0.3016, 0.097], ["O", 0.7416, 0.2657, 0.6539], ["O", 0.7376, 0.7464, 0.7684], ["O", 0.6535, 0.3059, 0.112], ["O", 0.233, 0.4539, 0.3521], ["O", 0.1751, 0.3506, 0.1837], ["O", 0.6818, 0.4581, 0.8199], ["O", 0.7152, 0.6128, 0.253], ["O", 0.4175, 0.9588, 0.8974], ["O", 0.0267, 0.5378, 0.0279], ["P", 0.9719, 0.3458, 0.5731], ["O", 0.3442, 0.6125, 0.5012], ["O", 0.5525, 0.8482, 0.7878], ["P", 0.8369, 0.6591, 0.2685], ["P", 0.21, 0.7908, 0.665], ["P", 0.6586, 0.1822, 0.0854], ["O", 0.7362, 0.9406, 0.1319], ["O", 0.7439, 0.5413, 0.0047], ["O", 0.3403, 0.3847, 0.5961], ["O", 0.8055, 0.3917, 0.2919], ["O", 0.6736, 0.0091, 0.3113], ["O", 0.6884, 0.1711, 0.9629], ["P", 0.793, 0.3786, 0.4119], ["Y", 0.2067, 0.4872, 0.5352], ["P", 0.9739, 0.6783, 0.4717], ["O", 0.0782, 0.6326, 0.8269], ["O", 0.267, 0.5898, 0.9079], ["O", 0.056, 0.7182, 0.145], ["O", 0.4936, 0.2503, 0.5627], ["O", 0.5591, 0.1124, 0.1185], ["O", 0.5023, 0.3678, 0.7333], ["O", 0.7055, 0.4635, 0.459], ["O", 0.7606, 0.0789, 0.5457], ["O", 0.1834, 0.4822, 0.7434], ["O", 0.2109, 0.0638, 0.9773], ["P", 0.0087, 0.1296, 0.8242], ["P", 0.4781, 0.135, 0.6348], ["P", 0.0247, 0.5992, 0.1337], ["Y", 0.5876, 0.9244, 0.4615], ["O", 0.9213, 0.2229, 0.5669], ["O", 0.8688, 0.563, 0.8333], ["O", 0.5969, 0.7803, 0.3022], ["O", 0.7295, 0.9549, 0.7878], ["O", 0.885, 0.0082, 0.271], ["O", 0.2051, 0.9025, 0.2775], ["P", 0.1967, 0.5936, 0.8043], ["P", 0.5902, 0.6588, 0.276], ["O", 0.2491, 0.791, 0.5388], ["O", 0.0889, 0.3411, 0.5342], ["P", 0.8632, 0.9514, 0.778], ["O", 0.3479, 0.8056, 0.153], ["Y", 0.2804, 0.0357, 0.808], ["Y", 0.0154, 0.4317, 0.8509], ["O", 0.1189, 0.3312, 0.9809], ["O", 0.6557, 0.8604, 0.6121], ["O", 0.5255, 0.4591, 0.5449], ["O", 0.2536, 0.6732, 0.7116]]}, "structure_after_r2scan": {"lattice_angstrom": [[11.976, -0.385, -0.347], [-0.385, 12.313, 0.374], [-0.347, 0.374, 11.78]], "sites_fractional": [["Y", 0.3789, 0.6641, 0.0584], ["P", 0.1243, 0.0933, 0.0458], ["Y", 0.0177, 0.8767, 0.2448], ["O", 0.8912, 0.3932, 0.4402], ["P", 0.6866, 0.8506, 0.7551], ["O", 0.8479, 0.7771, 0.2393], ["P", 0.451, 0.3506, 0.626], ["O", 0.9084, 0.6905, 0.5759], ["O", 0.284, 0.8896, 0.7361], ["O", 0.3547, 0.118, 0.678], ["O", 0.9707, 0.3149, 0.1342], ["Y", 0.815, 0.4038, 0.0916], ["O", 0.5493, 0.7978, 0.0343], ["O", 0.0974, 0.8011, 0.6712], ["O", 0.9323, 0.4044, 0.6484], ["O", 0.072, 0.0009, 0.1136], ["O", 0.0643, 0.5942, 0.4984], ["O", 0.5646, 0.5922, 0.4109], ["P", 0.7667, 0.0117, 0.2188], ["Y", 0.9376, 0.7331, 0.7524], ["P", 0.7762, 0.4865, 0.8587], ["P", 0.3566, 0.7384, 0.4936], ["O", 0.8756, 0.5865, 0.1822], ["O", 0.7643, 0.1359, 0.1625], ["O", 0.4232, 0.9338, 0.3084], ["O", 0.2555, 0.5665, 0.1586], ["O", 0.9213, 0.082, 0.7771], ["P", 0.7736, 0.1874, 0.5509], ["P", 0.4939, 0.8419, 0.9214], ["O", 0.0189, 0.7782, 0.4087], ["O", 0.1325, 0.0788, 0.7779], ["O", 0.0347, 0.2576, 0.7777], ["O", 0.1353, 0.1977, 0.1204], ["O", 0.0662, 0.537, 0.2367], ["O", 0.4877, 0.0507, 0.5408], ["O", 0.8996, 0.9083, 0.6646], ["O", 0.5578, 0.1246, 0.7312], ["O", 0.0338, 0.129, 0.9491], ["P", 0.5644, 0.4634, 0.4371], ["O", 0.7324, 0.252, 0.4308], ["P", 0.3239, 0.8558, 0.2731], ["Y", 0.6583, 0.2649, 0.8065], ["O", 0.3997, 0.7595, 0.8936], ["O", 0.8777, 0.6189, 0.3874], ["O", 0.5021, 0.6148, 0.2007], ["O", 0.3226, 0.7497, 0.3613], ["Y", 0.5396, 0.9322, 0.1556], ["P", 0.1893, 0.4925, 0.2374], ["O", 0.4669, 0.7968, 0.5164], ["O", 0.5101, 0.3964, 0.351], ["O", 0.9509, 0.8885, 0.8704], ["O", 0.8388, 0.3759, 0.899], ["P", 0.0883, 0.3156, 0.0975], ["O", 0.7344, 0.249, 0.6443], ["O", 0.75, 0.752, 0.7879], ["O", 0.6665, 0.2934, 0.0696], ["O", 0.2303, 0.4759, 0.3574], ["O", 0.1706, 0.3758, 0.1872], ["O", 0.6814, 0.449, 0.7792], ["O", 0.7024, 0.6182, 0.2625], ["O", 0.453, 0.9549, 0.9377], ["O", 0.9887, 0.5383, 0.0332], ["P", 0.9603, 0.3409, 0.552], ["O", 0.3408, 0.6202, 0.528], ["O", 0.5766, 0.8531, 0.8224], ["P", 0.8276, 0.661, 0.2711], ["P", 0.2207, 0.8005, 0.6745], ["P", 0.6653, 0.1692, 0.0682], ["O", 0.7211, 0.9409, 0.124], ["O", 0.7429, 0.5271, 0.9706], ["O", 0.3328, 0.3746, 0.5977], ["O", 0.7596, 0.3935, 0.2696], ["O", 0.674, 0.9992, 0.307], ["O", 0.6953, 0.1446, 0.9494], ["P", 0.7687, 0.3717, 0.3932], ["Y", 0.2048, 0.4869, 0.5416], ["P", 0.9775, 0.6776, 0.4767], ["O", 0.0842, 0.6239, 0.8308], ["O", 0.2761, 0.5784, 0.9167], ["O", 0.0397, 0.7215, 0.1357], ["O", 0.4824, 0.2468, 0.5646], ["O", 0.5587, 0.1083, 0.106], ["O", 0.4905, 0.3383, 0.7478], ["O", 0.6977, 0.4483, 0.458], ["O", 0.7423, 0.0721, 0.5363], ["O", 0.1846, 0.4922, 0.7398], ["O", 0.2343, 0.0786, 0.9965], ["P", 0.0389, 0.1406, 0.8138], ["P", 0.4711, 0.1266, 0.6326], ["P", 0.0022, 0.6043, 0.1342], ["Y", 0.589, 0.9382, 0.4693], ["O", 0.9068, 0.2177, 0.5513], ["O", 0.8707, 0.5578, 0.8039], ["O", 0.5897, 0.7773, 0.3082], ["O", 0.7586, 0.9557, 0.8001], ["O", 0.8842, 0.9967, 0.2663], ["O", 0.2091, 0.8962, 0.2723], ["P", 0.2031, 0.5941, 0.8103], ["P", 0.5817, 0.6587, 0.2903], ["O", 0.2618, 0.8019, 0.5488], ["O", 0.0787, 0.3421, 0.5226], ["P", 0.8898, 0.9536, 0.7773], ["O", 0.355, 0.8129, 0.1591], ["Y", 0.3048, 0.0321, 0.8326], ["Y", 0.0105, 0.432, 0.8259], ["O", 0.1083, 0.3583, 0.9789], ["O", 0.6527, 0.8695, 0.6324], ["O", 0.5276, 0.448, 0.5621], ["O", 0.26, 0.6859, 0.7268]]}, "run_times": ["r²SCAN and HSE06 on the channel's crystal in our DFT code (4 atoms): 11 s on 16 vCPUs (Intel Xeon).", "melt, quench and vibrations of the glass with PET-MAD, 6 runs (109 atoms): 1,951 to 2,861 s each on 4 vCPUs (AMD EPYC).", "r²SCAN relaxation of the glass in our DFT code, 6 runs (109 atoms): 300 to 1,127 s each on 16 vCPUs (AMD EPYC, Intel Xeon).", "levels of the glass in our DFT code, once with HSE06 and twice with dielectric-dependent PBE0, 6 runs (109 atoms): 216 to 643 s each on 16 vCPUs (AMD EPYC, Intel Xeon).", "melt and quench of the insulator on the channel with PET-MAD, 10 runs (292 atoms): 1,308 to 1,960 s each on 16 vCPUs (AMD EPYC).", "r²SCAN relaxation of the stack in our DFT code, 10 runs (382 atoms): 491 to 900 s each on 16 vCPUs (AMD EPYC, Intel Xeon)."]}